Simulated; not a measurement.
{"formula": "La4Ga3", "space_group": "R-3m", "property": "relaxed structure and formation energy", "method": {"name": "r²SCAN", "program": "dft", "known_error": "On alloys and other crystals with few anions or none in our tests, it missed measured formation enthalpies by 0.05 eV per atom and volumes by 1.5% on average. Its competing phases and elements may have used any of our builds. Put on one zero, their energies agreed within 0.13 meV per atom in nine of ten, but about one magnetic run in fifty ended in another state."}, "notes": ["A learned potential took the relaxation's first steps, and DFT finished it. No distortion of lower symmetry was looked for, except any that an order of spins or orbitals brings, so the crystal may be unstable against one.", "The hull is built from a list of measured and predicted phases of these elements, in the same method. Most of those were relaxed by a learned potential and then loosely by DFT, which in a few left the potential's cell as it was.", "The states at the Fermi level are averaged over about 0.1 eV.", "A label such as La1 counts that element's sites, in the structure's order.", "The formation energy is relative to double hcp La and α-Ga.", "Our list of phases has no other structure of this formula, so none was compared."], "structure": {"cell": {"a": 5.286, "c": 25.664}, "sites": [["La", "6c", 0, 0, 0.1265], ["La", "6c", 0, 0, 0.3785], ["Ga", "3a", 0, 0, 0], ["Ga", "6c", 0, 0, 0.2485]], "relaxed_in": "r²SCAN", "before_relaxation": {"source": "a calculated one from the Alexandria database", "space_group": "R-3m", "cell": {"a": 5.273, "c": 25.665}, "sites": [["La", "6c", 0, 0, 0.1275], ["La", "6c", 0, 0, 0.3792], ["Ga", "3a", 0, 0, 0], ["Ga", "6c", 0, 0, 0.2503]]}}, "values": {"formation_energy_eV_per_atom": -0.503, "energy_above_hull_meV_per_atom": 111, "cohesive_energy_eV_per_atom": 3.97, "band_gap_eV": 0.0, "states_at_fermi_level_per_eV_per_atom": 1.13, "unenhanced_sommerfeld_coefficient_mJ_per_K2_per_mol_of_atoms": 2.66, "density_g_per_cm3": 6.13, "volume_Å3_per_atom": 29.58, "magnetic_order": "none", "dimensions_of_bonding": 3, "is_polar": false, "nearest_neighbours_Å": {"La–Ga": 3.13}, "neighbours": {"La1": "5 Ga (1 at 3.13, 3 at 3.23 and 1 at 3.25 Å) and 6 La (3 at 3.68 and 3 at 3.70 Å)", "La2": "7 Ga (3 at 3.22, 3 at 3.26 and 1 at 3.34 Å) and 6 La (3 at 3.70 and 3 at 3.83 Å)", "Ga1": "8 La (2 at 3.25 and 6 at 3.26 Å)", "Ga2": "8 La at 3.13 to 3.34 Å"}, "shortest_distances_of_other_pairs_Å": {"Ga–Ga": 3.75}, "lowest_mixture_of_other_formulas": [{"formula": "La5Ga3", "space_group": "P4/ncc", "share_of_atoms": 0.571, "formation_energy_eV_per_atom": -0.557, "structure_is_from": "the Materials Project"}, {"formula": "LaGa", "space_group": "Cmcm", "share_of_atoms": 0.429, "formation_energy_eV_per_atom": -0.69, "structure_is_from": "the Materials Project"}], "energy_above_that_mixture_meV_per_atom": 111}, "notes_on_the_results": {"notes": ["No lower state came from starting with parallel or opposed spins."]}, "run_times": {"relaxation_and_ground_state": ["The learned potential PET-MAD, first guess at the structure, which DFT may not use (7 atoms): 12 s on 4 vCPUs (AMD EPYC).", "r²SCAN single point, 16 runs: from 10 s (7 atoms, 196 k-points, light settings) to 59 s (14 atoms, 98 k-points, spin-polarised, light settings) on 4 vCPUs (Intel Xeon), summing to 9.1 min.", "r²SCAN relaxation (7 atoms, 196 k-points, 4 steps): 24 s on 4 vCPUs (Intel Xeon).", "r²SCAN single point with band energies (7 atoms, 256 k-points, bands at 150 k-points): 7 s on 16 vCPUs (Intel Xeon).", "Together these used 40 vCPU-minutes."]}}